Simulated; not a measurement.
{"material": "amorphous SiO₂/largely crystalline HfO₂ with an oxide layer of 50% Yb and 50% Zr, at 3.6×10¹⁴ cations/cm²", "family": "thinner and thicker dipole layers between amorphous silica and largely crystalline hafnia", "design": {"dopant": "Zr", "codopant": "Yb", "share": 50, "cations": 4}, "added_cations_1e14_per_cm2": {"Yb": 1.81, "Zr": 1.81}, "method": "Learned potentials made this structure. NEP89 quenched the two films, and PET-MAD relaxed them, and then, with every mass set to 25 u, melted the middle of the stack at 5000 K, held it at 3200 K for 4.5 ps, cooled it to 1400 K in 9 ps and then to 100 K, and relaxed it. r²SCAN in VASP at 420 eV (PAW, Γ point, dipole correction) then relaxed it for up to 12 steps, towards 0.12 eV/Å. Atoms tagged 0 stayed where the potentials put them, and those tagged 2 moved as one body. A threshold shift is the vacuum step of a blank, which is the same stack with a layer of HfO₂, less this stack's. The learned potential is poor for open 4f shells, so it melted Lu in place of Yb, and only the DFT relaxation tells the two apart. There Yb is trivalent, with its 4f electrons held in the core, so their levels are left out of the gap. Our DFT code has no PAW file of Eu, Gd or Yb with 4f in the core, so VASP calculated these cells. The undoped ones are our DFT code's. The blank's layer has as many cations as this one. What HSE06 adds to the blank is taken from a blank with eight. No cell was tested for whether bonds still join the silica to the hafnia.", "check_against_measurements": "At this dose the method failed its check. With La, Al and Y, mean shifts from the blank were 0.165 V off, where predicting no shift gives 0.166, though the three came out in the measured order. From the stack with no layer, which wasn't the check's zero, they were 0.05 V off. The measured values were interpolated or scaled from other doses, and the other elements and quantities are unchecked at this one. No measured shift was compared for Yb. No measured shift was compared for Zr.", "limits": "There is no silicon channel, gate metal or fixed charge, and the layer was put at the interface by hand. The potentials have no explicit long-range electrostatics. PET-MAD's energies favour large dipoles more than r²SCAN's do, so it probably exaggerates differences between layers. The slab's free faces can set its gap. The melt's height is fixed by an assumed volume for each oxide, which the added thickness mostly repeats.", "note": "This is one small glass. Its step scatters from glass to glass by 0.6 to 1.2 V, depending on the layer, so only the mean of many is a prediction. A state's shares are of its weight inside VASP's PAW spheres, and another division would give other shares.", "zero_of_the_shifts": "The blank only adds HfO₂ to HfO₂, which should shift nothing, yet its vacuum step lies 0.21 ± 0.05 V from that of the stack with no layer, for an unknown cause. So the zero of these shifts is unsure by about that much, and those from the blank were mostly more negative than the measured ones. This layer's mean shift is negative from the blank and positive from the stack with no layer, so the calculation doesn't show which way it moves a threshold.", "threshold_shift_of_all_cells_V": {"mean": -0.121, "standard_error": 0.069, "cells": 128, "mean_from_the_stack_with_no_layer": 0.092}, "r2SCAN": {"vacuum_step_hafnia_less_silica_eV": -2.047, "slab_gap_eV": 4.231, "highest_filled_state_shares": {"O": 0.98, "Si": 0.0, "Hf": 0.01, "Yb": 0.01, "Zr": 0.0}, "lowest_empty_state_shares": {"O": 0.14, "Si": 0.0, "Hf": 0.86, "Yb": 0.0, "Zr": 0.0}, "threshold_shift_V": 0.636, "largest_force_left_eV_per_angstrom": 0.23, "dopants": {"Yb": {"effective_coordination_number": 4.98, "oxygen_bond_angstrom": 2.157, "share_of_its_oxygens_on_Si": 0.33, "share_of_its_oxygens_on_Hf": 0.67}, "Zr": {"effective_coordination_number": 4.56, "oxygen_bond_angstrom": 2.062, "share_of_its_oxygens_on_Si": 0.44, "share_of_its_oxygens_on_Hf": 0.56}}, "Si_O_Si_bridges": 44, "oxygens_on_one_Si": 8, "O_O_bonds": 0}, "structure_from_the_learned_potentials": {"cell_angstrom": [10.5, 10.5, 28.0], "elements": "O Si O Si O O Si Si O Si O Si O O O O Si O O O O Si Si O O O Si O O O O O Si O O O O Si O O O O Si O O Si Si Si O O O Si O O Si O O O O O O Si Si O O O O O Si Si Si Si O Hf O O Hf O O O Hf Hf O O O Hf O Hf O Hf O O Hf O O O O Hf O O O O O Hf Hf O O Hf Hf O O Hf Hf O Hf O O Hf O O O O O O O O Hf O Hf O Hf O O O O O O Hf O O O Hf Hf Hf O O O O Yb O Zr Yb O O Zr", "tags": "00111000011111000101011110011001010101110110101111110011011000000000001111222222211212111121222212111111212122222222212111122221112212121111211111111111111", "positions_angstrom": [[10.264, 2.8, 5.526], [2.263, 7.018, 7.07], [10.463, 5.838, 13.007], [7.277, 0.219, 12.236], [4.033, 7.457, 10.738], [3.798, 2.827, 8.315], [10.419, 5.594, 7.565], [8.931, 3.667, 6.034], [3.517, 6.931, 6.067], [3.463, 8.953, 11.091], [5.475, 2.031, 9.881], [4.245, 3.198, 9.825], [8.146, 4.257, 11.655], [4.122, 10.196, 10.279], [2.628, 7.058, 8.65], [5.298, 7.05, 7.891], [6.586, 6.3, 8.483], [6.128, 0.156, 17.099], [7.691, 7.498, 8.548], [8.876, 6.584, 10.704], [1.378, 5.684, 6.887], [10.224, 0.684, 12.488], [4.976, 9.179, 13.785], [8.988, 2.469, 9.961], [0.356, 0.449, 11.002], [4.754, 1.205, 6.373], [3.985, 2.627, 6.71], [6.712, 10.275, 10.773], [0.745, 0.328, 13.66], [5.816, 10.239, 8.344], [1.142, 0.468, 6.156], [3.802, 9.306, 12.647], [9.658, 3.0, 8.596], [4.844, 4.434, 13.037], [2.437, 2.69, 6.162], [2.118, 4.258, 12.894], [10.167, 6.987, 8.342], [7.619, 5.724, 11.245], [4.023, 4.88, 9.746], [6.292, 10.058, 13.356], [7.506, 3.908, 5.248], [1.864, 8.901, 10.829], [5.534, 0.381, 9.824], [3.308, 9.922, 7.466], [9.807, 2.275, 12.46], [5.055, 7.336, 6.303], [0.63, 9.659, 10.083], [9.085, 7.521, 9.411], [6.568, 5.671, 9.989], [7.304, 1.85, 12.106], [9.703, 8.882, 9.997], [1.531, 5.717, 12.504], [1.452, 8.335, 6.562], [1.031, 9.946, 8.562], [3.164, 6.272, 9.992], [3.546, 2.872, 11.243], [5.306, 8.948, 6.08], [1.855, 5.946, 10.921], [6.996, 6.327, 12.591], [5.923, 6.235, 5.438], [10.247, 4.506, 8.748], [1.723, 9.815, 7.14], [6.281, 4.722, 6.009], [6.855, 5.044, 7.498], [4.933, 3.802, 6.081], [8.547, 2.899, 7.417], [9.44, 5.187, 6.344], [0.447, 2.175, 8.01], [0.943, 2.064, 6.441], [4.836, 10.209, 7.038], [3.538, 3.464, 12.787], [8.556, 2.729, 11.524], [6.053, 8.091, 17.055], [0.459, 9.094, 16.948], [0.625, 6.472, 22.689], [0.62, 8.914, 22.75], [9.374, 2.526, 22.327], [2.37, 6.521, 20.73], [4.12, 6.471, 22.687], [2.372, 1.274, 20.746], [2.371, 7.767, 22.319], [2.278, 6.519, 15.375], [9.378, 0.033, 17.061], [9.371, 9.246, 20.937], [4.04, 0.404, 18.914], [5.874, 2.526, 22.328], [7.604, 2.654, 18.522], [4.083, 4.37, 17.191], [2.522, 8.052, 16.778], [2.454, 6.932, 18.703], [5.868, 6.525, 20.729], [0.613, 0.067, 19.028], [0.624, 5.109, 21.212], [2.372, 3.992, 20.93], [7.622, 8.914, 22.752], [0.622, 3.671, 22.746], [7.699, 0.15, 19.128], [9.371, 7.77, 22.32], [1.988, 0.195, 16.743], [9.45, 5.496, 17.087], [0.807, 4.966, 15.414], [0.643, 7.932, 18.602], [4.135, 5.349, 19.033], [9.358, 6.797, 18.669], [4.122, 10.361, 21.228], [5.152, 2.751, 17.424], [9.374, 6.522, 20.733], [0.663, 4.114, 17.474], [7.623, 10.362, 21.23], [5.873, 3.997, 20.933], [7.623, 1.229, 22.705], [2.372, 2.524, 22.328], [0.622, 10.361, 21.229], [9.376, 3.992, 20.928], [7.625, 5.108, 21.209], [0.625, 1.227, 22.705], [4.12, 8.912, 22.748], [9.38, 1.493, 18.506], [4.123, 1.226, 22.704], [2.281, 5.543, 17.293], [2.461, 2.985, 17.305], [9.49, 2.983, 16.959], [0.536, 5.373, 19.112], [5.873, 9.25, 20.94], [7.625, 3.671, 22.743], [5.872, 1.278, 20.746], [5.871, 7.768, 22.319], [4.192, 9.871, 15.038], [7.633, 9.32, 17.553], [4.176, 7.933, 18.842], [4.122, 5.108, 21.211], [2.371, 9.247, 20.937], [7.733, 5.365, 19.009], [9.373, 1.273, 20.747], [0.572, 2.599, 18.889], [7.62, 6.474, 22.683], [9.114, 8.051, 17.011], [2.157, 1.3, 18.521], [7.622, 7.923, 19.061], [4.041, 5.412, 15.438], [4.121, 3.669, 22.744], [7.8, 4.279, 17.222], [5.957, 1.426, 18.592], [5.913, 6.77, 18.608], [5.299, 7.657, 14.202], [8.816, 10.311, 12.576], [0.412, 7.642, 15.368], [7.739, 5.139, 15.129], [4.297, 9.385, 17.141], [5.989, 5.293, 17.17], [5.868, 5.74, 14.137], [2.533, 0.673, 14.605], [2.362, 6.771, 13.43], [3.487, 2.279, 13.863], [9.724, 6.003, 14.852]]}, "structure_after_r2SCAN": {"cell_angstrom": [10.5, 10.5, 28.0], "elements": "O Si O Si O O Si Si O Si O Si O O O O Si O O O O Si Si O O O Si O O O O O Si O O O O Si O O O O Si O O Si Si Si O O O Si O O Si O O O O O O Si Si O O O O O Si Si Si Si O Hf O O Hf O O O Hf Hf O O O Hf O Hf O Hf O O Hf O O O O Hf O O O O O Hf Hf O O Hf Hf O O Hf Hf O Hf O O Hf O O O O O O O O Hf O Hf O Hf O O O O O O Hf O O O Hf Hf Hf O O O O Yb O Zr Yb O O Zr", "tags": "00111000011111000101011110011001010101110110101111110011011000000000001111222222211212111121222212111111212122222222212111122221112212121111211111111111111", "positions_angstrom": [[10.264, 2.8, 5.526], [2.263, 7.018, 7.07], [10.458, 5.85, 12.878], [7.289, 0.242, 12.196], [4.041, 7.473, 10.727], [3.798, 2.827, 8.315], [10.419, 5.594, 7.565], [8.931, 3.667, 6.034], [3.517, 6.931, 6.067], [3.455, 8.969, 11.052], [5.489, 2.053, 9.878], [4.268, 3.225, 9.801], [8.167, 4.278, 11.653], [4.123, 10.218, 10.259], [2.628, 7.058, 8.65], [5.298, 7.05, 7.891], [6.586, 6.3, 8.483], [6.135, 0.394, 16.924], [7.691, 7.498, 8.548], [8.889, 6.602, 10.689], [1.378, 5.684, 6.887], [10.214, 0.68, 12.5], [4.975, 9.226, 13.712], [9.004, 2.471, 9.97], [0.384, 0.447, 11.032], [4.754, 1.205, 6.373], [3.985, 2.627, 6.71], [6.729, 10.304, 10.739], [0.685, 0.296, 13.716], [5.816, 10.239, 8.344], [1.142, 0.468, 6.156], [3.771, 9.37, 12.609], [9.658, 3.0, 8.596], [4.894, 4.493, 12.939], [2.437, 2.69, 6.162], [2.16, 4.332, 12.883], [10.167, 6.987, 8.342], [7.64, 5.745, 11.24], [4.086, 4.905, 9.704], [6.3, 10.076, 13.3], [7.506, 3.908, 5.248], [1.86, 8.897, 10.804], [5.538, 0.405, 9.806], [3.308, 9.922, 7.466], [9.816, 2.275, 12.475], [5.055, 7.336, 6.303], [0.623, 9.669, 10.079], [9.088, 7.54, 9.397], [6.58, 5.68, 9.995], [7.318, 1.871, 12.102], [9.691, 8.909, 9.984], [1.532, 5.747, 12.409], [1.452, 8.335, 6.562], [1.031, 9.946, 8.562], [3.202, 6.275, 9.96], [3.531, 2.924, 11.203], [5.306, 8.948, 6.08], [1.871, 5.906, 10.833], [7.052, 6.378, 12.594], [5.923, 6.235, 5.438], [10.247, 4.506, 8.748], [1.723, 9.815, 7.14], [6.281, 4.722, 6.009], [6.855, 5.044, 7.498], [4.933, 3.802, 6.081], [8.547, 2.899, 7.417], [9.44, 5.187, 6.344], [0.447, 2.175, 8.01], [0.943, 2.064, 6.441], [4.836, 10.209, 7.038], [3.574, 3.54, 12.731], [8.574, 2.75, 11.527], [6.043, 8.352, 16.897], [0.43, 9.234, 16.643], [0.629, 6.741, 22.479], [0.624, 9.183, 22.541], [9.378, 2.795, 22.118], [2.374, 6.79, 20.52], [4.124, 6.74, 22.478], [2.376, 1.543, 20.536], [2.374, 8.036, 22.11], [2.257, 6.653, 15.21], [9.416, 0.214, 16.886], [9.375, 9.515, 20.728], [4.068, 0.681, 18.725], [5.877, 2.795, 22.118], [7.657, 2.857, 18.406], [4.105, 4.578, 17.035], [2.518, 8.227, 16.562], [2.424, 7.16, 18.491], [5.872, 6.794, 20.52], [0.609, 0.328, 18.89], [0.628, 5.378, 21.002], [2.375, 4.261, 20.721], [7.626, 9.183, 22.543], [0.626, 3.94, 22.537], [7.702, 0.376, 18.928], [9.375, 8.039, 22.111], [2.021, 0.356, 16.602], [9.422, 5.669, 16.93], [0.812, 5.083, 15.287], [0.618, 8.156, 18.339], [4.164, 5.581, 18.844], [9.341, 7.016, 18.451], [4.126, 10.63, 21.019], [5.371, 3.088, 17.216], [9.378, 6.791, 20.524], [0.664, 4.322, 17.309], [7.627, 10.631, 21.021], [5.877, 4.266, 20.723], [7.627, 1.498, 22.496], [2.376, 2.793, 22.119], [0.626, 10.63, 21.019], [9.379, 4.261, 20.719], [7.629, 5.377, 21.0], [0.629, 1.496, 22.495], [4.124, 9.181, 22.539], [9.41, 1.699, 18.313], [4.127, 1.495, 22.494], [2.288, 5.733, 17.132], [2.54, 3.193, 17.208], [9.492, 3.185, 16.812], [0.543, 5.623, 18.917], [5.877, 9.519, 20.731], [7.629, 3.94, 22.533], [5.876, 1.547, 20.536], [5.875, 8.037, 22.11], [4.236, 9.98, 14.945], [7.64, 9.542, 17.359], [4.149, 8.148, 18.655], [4.125, 5.377, 21.002], [2.375, 9.516, 20.728], [7.691, 5.603, 18.82], [9.377, 1.542, 20.538], [0.59, 2.817, 18.69], [7.624, 6.743, 22.474], [9.08, 8.246, 16.788], [2.156, 1.508, 18.348], [7.634, 8.155, 18.856], [3.98, 5.494, 15.263], [4.125, 3.938, 22.535], [7.747, 4.444, 17.084], [6.002, 1.665, 18.397], [5.911, 7.014, 18.405], [5.257, 7.702, 14.122], [8.812, 10.308, 12.564], [0.391, 7.728, 15.189], [7.755, 5.151, 15.016], [4.286, 9.622, 17.035], [5.989, 5.612, 16.91], [5.865, 5.791, 14.105], [2.574, 0.727, 14.448], [2.319, 6.879, 13.278], [3.541, 2.352, 13.804], [9.683, 6.058, 14.685]]}, "run_times": ["melt and quench of 2 cells with the learned potential PET-MAD, 64 runs (155 atoms): 2,494 to 3,785 s each on 4 vCPUs (AMD EPYC, Intel Xeon).", "r²SCAN relaxation in VASP, 128 runs (155 atoms): 905 to 5,719 s each on 16 vCPUs (AMD EPYC, Intel Xeon).", "HSE06 single point in VASP, 4 runs (155 atoms): 1,157 to 1,692 s each on 16 vCPUs (AMD EPYC, Intel Xeon)."]}